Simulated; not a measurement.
{"fragment": "AlH(iPr-amd)", "formula": "AlC8H18N2", "abbreviations": {"iPr-amd": "N,N'-diisopropylacetamidinate, C8H17N2"}, "face": "θ-CuAl₂(101)", "about": "Part of a network of reactions for the thermal atomic layer deposition of CuAl2 on itself. The slab was cut from the crystal at rev-vdW-DF2's lattice (a = 6.044, c = 4.870 Å), and is 6.3 Å thick, with its lowest 42% of atoms held and Al and Cu outermost. In rev-vdW-DF2 its surface energy is 20% above that of the lowest face that was tried, (001), at chemical potentials midway between those of the film's equilibria with its two neighbouring solids. In rev-vdW-DF2's tests of this slab with Cl, CO and an adatom, a finer k-mesh than the energies' moved an energy of adsorption by up to 0.03 eV (2.5%), a wider cell (where the site was the same) by 0.01 eV (1.1%), and more held layers by 0.11 eV (10.4%), where the percentages are of those energies' mean size. By rev-vdW-DF2's static energies this ending would take up more Al even at the film's Al-poor limit, so a lone fragment here binds to a face that would probably be partly covered. The film is taken to be this form of the crystal, though it may grow in another, or be amorphous.", "method": "Plane-wave PAW DFT. rev-vdW-DF2 made the structures and vibrations, from starts that learned potentials proposed, and r²SCAN+rVV10, optB88-vdW and RPBE are single points on those structures. optB88-vdW is close kin to rev-vdW-DF2, so their agreement shows little, and RPBE has no dispersion, so it binds large fragments too weakly. A star marks what is adsorbed. Each fragment is alone in its cell on a clean face, where a film that grows is crowded and rough. Energies are electronic, with no zero-point energy unless they say so. The slab is Al64Cu32, with its lowest 40 atoms held, in a cell of 1.88 nm² by 25 Å, with a dipole correction. Its k-mesh is 2×2 shifted for structures and 2×2 shifted for energies, which are extrapolated from a Gaussian smearing of 0.2 eV. Each energy had a search for lower electronic states. rev-vdW-DF2's also tested for a magnet, and the other methods have spin only where it found one. Free molecules and solids were relaxed in rev-vdW-DF2 too, in cells and meshes of their own, and each method has one cutoff for them and the slab. Atoms count as bonded within 1.22 times the sum of their covalent radii plus 0.1 Å, and hollows of different stacking aren't told apart. Wavenumbers are with the slab held still, so by the reduced mass the stretch of a bond to one of its atoms is too low, by up to about half where that atom is much the lighter.", "search": "The learned potential PET-MAD relaxed 112 starts, which were made by docking it at random sites. It then tried 96 changes to the lowest. Another learned potential relaxed 144 more starts. DFT relaxed 4 of the proposed structures.", "known_errors": ["Against 9 binding energies of H, O and small molecules on Ru, Rh and Ir, derived from measurements, the mean absolute error was 0.33 eV (29% of the mean size) in rev-vdW-DF2, 0.49 (43%) in r²SCAN+rVV10, 0.33 (29%) in optB88-vdW and 0.29 (25%) in RPBE. In rev-vdW-DF2, all of them were too strong. RPBE's error is mostly that of NH₃ and two alkanes, which it binds too weakly or not at all. In rev-vdW-DF2, 7 differences between them of over 0.2 eV (0.61 on average) were 25% off, and 100% had the right sign. So rev-vdW-DF2 missed our pass mark (0.2 eV and 25%, with differences under 50% off and 85% right in sign). Trends between faces are barely tested. No measured case had a halogen, a precursor or a large ligand, or was on Mo or a compound.", "In all 26 whole reactions that were checked against tabulated enthalpies (of metal halides, carbonyls and RuO₄), all four methods put the way from the gaseous precursor to the film too far uphill, by a mean 1.6 to 1.9 eV a molecule (47% to 57% of the mean size). Their spread doesn't show this error, and how it's shared among the steps is unknown.", "A random 75 early fragments were searched again, about three times as hard and from another seed. In rev-vdW-DF2 that found a state over 0.1 eV lower (3% of a mean formation energy) in 6 of them, by at most 0.8 eV. The larger ones among them had had about 50 to 65 starts on PET-MAD, where later ones have 112."], "first_starts_that_became_something_else_on_PET-MAD": {"Al(iPr-amd)* + H*": 25}, "formation_energy_eV": {"reaction": "Al(solid) + 8 CH4(g) + 2 NH3(g) → AlH(iPr-amd)* + 10 H2(g)", "rev-vdW-DF2": 4.77, "r²SCAN+rVV10": 5.54, "optB88-vdW": 4.45, "RPBE": 7.43, "range": "2.98 eV, 54% of their mean size (1.09 eV without RPBE)", "signs": "agree"}, "in_rev-vdW-DF2": {"bonded": "Al to 1 Al and 1 Cu; H to 1 Al", "bonds_to_the_slab_Å": {"Al1–Cu(s)": [2.44], "Al1–Al(s)": [2.87], "H29–Al(s)": [1.78]}, "own_bonds_Å": {"Al1–C6": 2.36, "C2–C6": 1.5, "Al1–N7": 1.93, "C6–N7": 1.34, "N7–C8": 1.46, "C8–C10": 1.53, "C8–C14": 1.53, "Al1–N18": 1.94, "C6–N18": 1.34, "N18–C19": 1.46, "C19–C21": 1.53, "C19–C25": 1.53, "Al1–H29": 1.71}, "bader_charge_e": 0.21, "bader_charges_e": {"Al1": 1.91, "C2": 0.02, "C6": 0.98, "N7": -1.36, "C8": 0.38, "C10": 0.02, "C14": 0.02, "N18": -1.36, "C19": 0.39, "C21": 0.02, "C25": 0.02}, "work_function_eV": {"clean": 4.58, "with_it": 3.69}, "d_band_centre_of_the_bonded_atoms_when_clean_eV": -3.3, "largest_move_of_a_slab_atom_Å": 0.33, "wavenumbers_cm-1": "26 33 38 52 65 72 75 81 99 111 156 170 211 224 231 235 245 261 273 284 374 401 412 424 452 488 492 534 568 669 750 790 821 862 898 899 915 921 922 1004 1010 1074 1106 1115 1123 1149 1158 1238 1297 1305 1331 1340 1346 1347 1348 1365 1368 1410 1424 1427 1430 1432 1442 1443 1445 1450 1451 1465 1494 1560 2864 2912 2928 2932 2939 2941 2958 2994 3001 3006 3009 3009 3010 3011 3013 3015 3093", "poses_and_their_eV_above_it_on_the_structures_mesh": [["Al to 1 Al and 1 Cu; H to 1 Al", 0.0], ["Al to 1 Al and 1 Cu; N to 1 Al", 0.01], ["Al to 4 Al and 1 Cu; N to 1 Al; H to 1 Al", 0.13]], "structure_Å": "Al1 0.00 0.00 1.63; C2 -0.01 -0.56 5.45; H3 -0.04 -1.61 5.72; H4 -0.89 -0.05 5.88; H5 0.89 -0.10 5.90; C6 0.01 -0.37 3.96; N7 -0.04 -1.33 3.02; C8 -0.13 -2.77 3.18; H9 -0.13 -3.15 2.14; C10 1.09 -3.39 3.87; H11 1.14 -3.15 4.94; H12 1.05 -4.49 3.78; H13 2.02 -3.05 3.39; C14 -1.46 -3.22 3.80; H15 -2.31 -2.78 3.24; H16 -1.55 -2.93 4.86; H17 -1.55 -4.31 3.74; N18 0.06 0.84 3.37; C19 0.13 2.12 4.07; H20 -0.15 1.96 5.13; C21 -0.87 3.09 3.45; H22 -1.90 2.68 3.48; H23 -0.61 3.29 2.40; H24 -0.86 4.05 3.99; C25 1.55 2.68 4.03; H26 1.61 3.63 4.58; H27 2.27 1.98 4.47; H28 1.86 2.88 2.99; H29 -1.66 0.22 1.27; Cu(s) 1.40 -0.65 -0.26; Al(s) 1.41 1.84 -0.05; Al(s) -2.92 0.28 0.02"}, "run_times": ["a search for a fragment's poses with the learned potential PET-MAD (125 atoms): 1,665 s on 16 vCPUs (AMD EPYC).", "relaxations with a learned potential, and not DFT (125 atoms): 19 s on one shared H100.", "rev-vdW-DF2 relaxation of a slab, 5 runs (96 to 125 atoms): 142 to 690 s each on 16 vCPUs (AMD EPYC, Intel Xeon).", "rev-vdW-DF2 single point on a slab, with a search for lower electronic states, 4 runs (96 to 125 atoms): 40 to 465 s each on 16 vCPUs (AMD EPYC, Intel Xeon).", "r²SCAN+rVV10 single point on a slab, with a search for lower electronic states, 2 runs (96 to 125 atoms): 109 to 136 s each on 16 vCPUs (AMD EPYC, Intel Xeon).", "optB88-vdW single point on a slab, with a search for lower electronic states, 2 runs (96 to 125 atoms): 31 to 50 s each on 16 vCPUs (AMD EPYC).", "RPBE single point on a slab, with a search for lower electronic states, 2 runs (96 to 125 atoms): 27 to 35 s each on 16 vCPUs (AMD EPYC).", "rev-vdW-DF2 force constants of an adsorbate by finite differences in the DFT code, 5 runs (125 atoms): 767 to 2,379 s each on 16 vCPUs (AMD EPYC, Intel Xeon)."]}